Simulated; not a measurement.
{"property": "hyperfine couplings of a paramagnetic defect, as ESR and ENDOR would see them", "host": "orthorhombic Si₂N₂O", "formula": "Si2N2O", "defect": "P on a site of Si", "symbol": "P_Si", "charge": -2, "spin_S": "1/2", "method": "Every coupling is calculated by DFT, and not measured, in the plane-wave PAW program VASP 6.6.1 (a patched build), with the tensors as in Szász, Hornos, Marsman and Gali (Phys. Rev. B 88, 075202). Each is under its method's name: the screened hybrid HSE06; DD-PBE0, an unscreened hybrid with a share of 1/ε∞ = 0.311 of exact exchange (with ε∞ from r²SCAN in our DFT code); the meta-GGA r²SCAN; or the GGA PBEsol. With less exact exchange a trapped carrier tends to spread further. The cell has 160 sites, on r²SCAN's lattice from our DFT code, with the Γ point alone, a cutoff of 400 eV and the PAW files N, O, P_GW and Si_GW. The starting structure and the spin came from an earlier search over sites, shapes and spins, in r²SCAN and HSE06 in our DFT code. HSE06 relaxed it at that spin, aiming at forces under 0.05 eV/Å. Each method was then made self-consistent at that one structure and spin, from HSE06's orbitals. The contact term includes VASP's perturbative term for the core's polarisation at N and O, which VASP finds with a GGA's potential in every method. It leaves out the frozen core's polarisation at P and Si. The calculation is scalar-relativistic, with no spin–orbit coupling, and so has no g shift and no orbital term. It has no vibrations either. Nuclear spins, moments and abundances are from EasySpin's table, after Stone (IAEA INDC(NDS)-0658 and 0650).", "lab_check": "For nuclei other than transition-metal guests' own, the method passed its check against 73 measured couplings of 45 centres: HSE06's median error in a coupling's size was 7%, with 65 within 30%. DD-PBE0's was 7%, r²SCAN's 10% and PBEsol's 19%. HSE06's median error in 16 measured quadrupole couplings' sizes was 8%, and 58 of 71 centres had the point group of their source's model. Signs weren't checked, and many of the measured values were read from abstracts or from others' tables. Another 8 measured centres have no finished calculation.", "known_error": "In tests in HSE06 on a few centres, the largest coupling of the atom with the most spin changed by up to 7% in a cell twice as large (5 centres, in SiC, AlN, Si₃N₄ and HfO₂), by up to 3% with a higher cutoff and finer grids (9 centres), and by under 1% when relaxed further (10). In the first two of those tests, weaker couplings changed by up to 11% and 6%. All of those were at the Γ point. For five more centres in smaller cells of InGaZnO₄, In₂O₃ and ZnO, three of them at a mean-value point, the higher cutoff and finer grids changed none by over 4%. In narrower gaps the spin reaches further, and the errors are larger: for Se⁺ in Si, in PBEsol, 512 sites on a mesh changed the nearest Si's coupling by about 20%, and a weaker one by over a factor of two. Each PAW file was tested on a few small radicals or free ions, against all-electron X2C in PySCF in the same functional, with the coupling's operator by our own code. Each isotope below has VASP's error in a for the worst test with s-like spin, and for the worst with pure p or d spin, whose a comes from polarisation alone, where there was such a test. Those errors are percentages of the all-electron HSE06 value, and a positive one lies on the side away from zero. With p or d spin, much of r²SCAN's and PBEsol's difference from HSE06 in a is this error in the core's treatment, so b and the atoms' spins compare the functionals more fairly. The field gradients weren't tested in that way. Quadrupole couplings of B, Zn, Ga, Ge and In may be somewhat off. Searching 61 defects again, with three times the random moves, found a lower state at 7 of their 183 stable charges (4%).", "definitions": "Couplings are for H = S·A·I, with the state's whole spin S, and include the sign of the isotope's magnetic moment. The isotropic part a is the contact term. The axial part b is half of the dipolar principal value of largest size, so an axial tensor has a + 2b along its axis and a − b across it. At g = 2, 28.0 MHz splits a line by 1 mT. Vzz is the electric field gradient's principal value of largest size, and η is |Vxx − Vyy|/|Vzz|. In the methods other than HSE06, b and Vzz are from the principal values whose axes lie nearest to HSE06's. An atom's spin is the net spin, in electrons, of all the space that is nearer to it than to any other atom, so a vacancy's is shared among its neighbours. The parts by angular momentum are those within its PAW sphere, which misses much of a diffuse orbital and can take in some of a neighbour's. Places are in Å from the defect's middle. They and the axes are in the Cartesian frame of the primitive cell below. A small v is a vacancy.", "notes": ["In the search this charge was never the lowest, at any Fermi level in the gap, so it would be seen only out of equilibrium, as after light or irradiation."], "structure_in_HSE06": {"in_words": "One P lies between the sites, with 1 O at 1.63 Å and 1 N at 1.76 Å. A 4-fold site of Si is empty, 1.64 Å from the P.", "atoms_as_element_x_y_z_spin": ["P 0.47 0.51 -0.44 0.66", "O 1.21 -0.44 0.66 0.06", "N -0.65 -0.50 -1.35 0.06", "N -0.80 -2.14 1.20 0.00", "N -1.64 0.80 1.19 0.08"]}, "spin_on_all_atoms_by_element": {"HSE06": {"N": 0.21, "O": 0.09, "P": 0.66, "Si": 0.04}, "DD-PBE0": {"N": 0.21, "O": 0.08, "P": 0.67, "Si": 0.04}, "r²SCAN": {"N": 0.22, "O": 0.09, "P": 0.65, "Si": 0.04}, "PBEsol": {"N": 0.23, "O": 0.1, "P": 0.61, "Si": 0.06}}, "isotopes": {"³¹P": {"I": "1/2", "γ/2π_MHz/T": 17.251, "natural_abundance_percent": 100.0, "tests_on_radicals": {"with s-like spin": {"all_electron_a_in_HSE06_MHz": 1159, "VASP's_error_percent": {"HSE06": 2, "r²SCAN": -4, "PBEsol": 3}}, "with pure p spin": {"all_electron_a_in_HSE06_MHz": 131, "VASP's_error_percent": {"HSE06": 14, "r²SCAN": -21, "PBEsol": 31}}, "VASP's_error_in_b_in_HSE06_percent": -1}}, "¹⁴N": {"I": "1", "γ/2π_MHz/T": 3.078, "Q_barn": 0.02044, "natural_abundance_percent": 99.632, "tests_on_radicals": {"with s-like spin": {"all_electron_a_in_HSE06_MHz": 127, "VASP's_error_percent": {"HSE06": 2, "r²SCAN": 13, "PBEsol": 5}}, "with pure p spin": {"all_electron_a_in_HSE06_MHz": 26.2, "VASP's_error_percent": {"HSE06": 6, "r²SCAN": 67, "PBEsol": 22}}, "VASP's_error_in_b_in_HSE06_percent": 3}}, "²⁹Si": {"I": "1/2", "γ/2π_MHz/T": -8.465, "natural_abundance_percent": 4.6832, "tests_on_radicals": {"with s-like spin": {"all_electron_a_in_HSE06_MHz": -416, "VASP's_error_percent": {"HSE06": 1, "r²SCAN": -5, "PBEsol": 2}}, "with pure p spin": {"all_electron_a_in_HSE06_MHz": -145, "VASP's_error_percent": {"HSE06": 3, "r²SCAN": -15, "PBEsol": 8}}, "VASP's_error_in_b_in_HSE06_percent": -1}}, "¹⁷O": {"I": "5/2", "γ/2π_MHz/T": -5.774, "Q_barn": -0.0256, "natural_abundance_percent": 0.038, "tests_on_radicals": {"with s-like spin": {"all_electron_a_in_HSE06_MHz": -275, "VASP's_error_percent": {"HSE06": 3, "r²SCAN": 15, "PBEsol": 6}}, "with pure p spin": {"all_electron_a_in_HSE06_MHz": -58.8, "VASP's_error_percent": {"HSE06": 5, "r²SCAN": 69, "PBEsol": 19}}, "VASP's_error_in_b_in_HSE06_percent": 2}}}, "about_the_shells": "No symmetry was imposed on the runs. The approximate point group has those of the crystal's operations that keep the nearby atoms within 0.07 Å (0.2 Å in a flexible network, if its bonds match), and the main spins and their couplings within 15%, in HSE06 or on a mesh if one was run. Spins and tensors are averaged over it, since the supercell and its k-point often have less symmetry than the defect. Where they split like nuclei by more than that, the group found is too low. A shell is the nuclei of one element that lie about as far from the defect's middle and whose principal values match within about 5% of the largest, by symmetry or by chance. Its values are their mean, and its place, neighbours and axis are those of one of them. Only the defect's own atoms, those with the most spin and the most strongly coupled are given, and none that lies nearly as close to the defect's image in the next cell. The values are for one frozen structure, whose spin can be gathered on fewer atoms than ESR finds. A real centre that hops or tunnels between like distortions shows their average, and one on another of the host's sites may differ.", "approximate_point_group": "C1", "shells": [{"nucleus": "³¹P", "count": 1, "role": "the defect's own and the one with the most spin in HSE06", "place_Å": "0.47 0.51 -0.44", "neighbours": "1 O at 1.63 Å and 1 N at 1.76 Å", "spin_on_each_atom": {"HSE06": 0.658, "DD-PBE0": 0.665, "r²SCAN": 0.649, "PBEsol": 0.613}, "spin_in_its_sphere_in_HSE06": {"s": 0.02, "p": 0.398, "d": 0.009}, "isotropic_a_MHz": {"HSE06": 272, "DD-PBE0": 295, "r²SCAN": 421, "PBEsol": 202}, "axial_b_MHz": {"HSE06": 300, "DD-PBE0": 305, "r²SCAN": 297, "PBEsol": 275}, "principal_values_in_HSE06_MHz": [873, -45.5, -11.3], "axis_of_b_in_HSE06": "0.71 -0.30 -0.64"}, {"nucleus": "¹⁴N", "count": 1, "place_Å": "-1.64 0.80 1.19", "from_the_nearest_atom_with_the_most_spin_Å": 2.68, "neighbours": "2 Si at 1.63 Å", "spin_on_each_atom": {"HSE06": 0.084, "DD-PBE0": 0.082, "r²SCAN": 0.087, "PBEsol": 0.091}, "spin_in_its_sphere_in_HSE06": {"s": 0.009, "p": 0.05}, "isotropic_a_MHz": {"HSE06": 26.2, "DD-PBE0": 26.6, "r²SCAN": 29.0, "PBEsol": 24.0}, "core's_part_of_a_in_HSE06_MHz": -3.33, "axial_b_MHz": {"HSE06": 3.85, "DD-PBE0": 3.79, "r²SCAN": 4.09, "PBEsol": 3.98}, "principal_values_in_HSE06_MHz": [33.9, 22.4, 22.3], "axis_of_b_in_HSE06": "0.92 -0.05 -0.38", "quadrupole_coupling_eQVzz/h_MHz": {"HSE06": 1.05, "DD-PBE0": 1.07, "r²SCAN": 0.96, "PBEsol": 0.91}, "η_in_HSE06": 0.45}, {"nucleus": "²⁹Si", "count": 1, "place_Å": "2.81 -0.57 0.45", "from_the_nearest_atom_with_the_most_spin_Å": 2.73, "neighbours": "1 O at 1.62 Å and 3 N at 1.71 to 1.72 Å", "spin_on_each_atom": {"HSE06": 0.009, "DD-PBE0": 0.009, "r²SCAN": 0.009, "PBEsol": 0.011}, "spin_in_its_sphere_in_HSE06": {"s": 0.002, "p": 0.003, "d": 0.001}, "isotropic_a_MHz": {"HSE06": -23.5, "DD-PBE0": -23.1, "r²SCAN": -23.9, "PBEsol": -25.2}, "axial_b_MHz": {"HSE06": -1.74, "DD-PBE0": -1.71, "r²SCAN": -1.78, "PBEsol": -1.9}, "principal_values_in_HSE06_MHz": [-26.9, -21.9, -21.5], "axis_of_b_in_HSE06": "0.95 0.28 0.17"}, {"nucleus": "¹⁷O", "count": 1, "place_Å": "1.21 -0.44 0.66", "from_the_nearest_atom_with_the_most_spin_Å": 1.63, "neighbours": "1 Si at 1.62 Å and 1 P at 1.63 Å", "spin_on_each_atom": {"HSE06": 0.061, "DD-PBE0": 0.061, "r²SCAN": 0.062, "PBEsol": 0.061}, "spin_in_its_sphere_in_HSE06": {"s": 0.001, "p": 0.037}, "isotropic_a_MHz": {"HSE06": -6.42, "DD-PBE0": -7.16, "r²SCAN": -12.9, "PBEsol": -2.43}, "core's_part_of_a_in_HSE06_MHz": 7.1, "axial_b_MHz": {"HSE06": -9.89, "DD-PBE0": -9.92, "r²SCAN": -9.66, "PBEsol": -9.52}, "principal_values_in_HSE06_MHz": [-26.2, 4.71, 2.22], "axis_of_b_in_HSE06": "-0.51 0.10 0.86", "quadrupole_coupling_eQVzz/h_MHz": {"HSE06": -5.35, "DD-PBE0": -5.4, "r²SCAN": -5.21, "PBEsol": -5.01}, "η_in_HSE06": 0.57}, {"nucleus": "²⁹Si", "count": 1, "place_Å": "-0.43 -2.10 -1.92", "from_the_nearest_atom_with_the_most_spin_Å": 3.13, "neighbours": "1 O at 1.63 Å and 3 N at 1.72 to 1.76 Å", "spin_on_each_atom": {"HSE06": 0.006, "DD-PBE0": 0.006, "r²SCAN": 0.007, "PBEsol": 0.007}, "spin_in_its_sphere_in_HSE06": {"s": 0.001, "p": 0.002, "d": 0.002}, "isotropic_a_MHz": {"HSE06": -11.5, "DD-PBE0": -11.2, "r²SCAN": -12.2, "PBEsol": -13.2}, "axial_b_MHz": {"HSE06": -1.43, "DD-PBE0": -1.42, "r²SCAN": -1.48, "PBEsol": -1.48}, "principal_values_in_HSE06_MHz": [-14.4, -10.3, -9.88], "axis_of_b_in_HSE06": "0.35 0.94 -0.05"}, {"nucleus": "²⁹Si", "count": 1, "place_Å": "-1.78 0.63 -2.00", "from_the_nearest_atom_with_the_most_spin_Å": 2.74, "neighbours": "1 O at 1.62 Å and 3 N at 1.72 to 1.74 Å", "spin_on_each_atom": {"HSE06": 0.006, "DD-PBE0": 0.006, "r²SCAN": 0.006, "PBEsol": 0.008}, "spin_in_its_sphere_in_HSE06": {"s": 0.001, "p": 0.001, "d": 0.001}, "isotropic_a_MHz": {"HSE06": -10.4, "DD-PBE0": -9.85, "r²SCAN": -10.9, "PBEsol": -13.3}, "axial_b_MHz": {"HSE06": -0.83, "DD-PBE0": -0.82, "r²SCAN": -0.85, "PBEsol": -0.91}, "principal_values_in_HSE06_MHz": [-12.1, -10.0, -9.17], "axis_of_b_in_HSE06": "0.22 -0.54 0.81"}, {"nucleus": "²⁹Si", "count": 1, "place_Å": "-1.79 0.57 2.79", "from_the_nearest_atom_with_the_most_spin_Å": 3.94, "neighbours": "3 N at 1.63 to 1.78 Å and 1 O at 1.66 Å", "spin_on_each_atom": {"HSE06": 0.01, "DD-PBE0": 0.01, "r²SCAN": 0.011, "PBEsol": 0.012}, "spin_in_its_sphere_in_HSE06": {"s": 0.001, "p": 0.003, "d": 0.003}, "isotropic_a_MHz": {"HSE06": -5.85, "DD-PBE0": -5.52, "r²SCAN": -6.5, "PBEsol": -6.94}, "axial_b_MHz": {"HSE06": -1.4, "DD-PBE0": -1.36, "r²SCAN": -1.55, "PBEsol": -1.56}, "principal_values_in_HSE06_MHz": [-8.65, -4.75, -4.17], "axis_of_b_in_HSE06": "0.69 -0.27 0.67"}, {"nucleus": "¹⁴N", "count": 1, "place_Å": "-0.65 -0.50 -1.35", "from_the_nearest_atom_with_the_most_spin_Å": 1.76, "neighbours": "2 Si at 1.72 Å and 1 P at 1.76 Å", "spin_on_each_atom": {"HSE06": 0.06, "DD-PBE0": 0.06, "r²SCAN": 0.062, "PBEsol": 0.062}, "spin_in_its_sphere_in_HSE06": {"s": 0.001, "p": 0.027}, "isotropic_a_MHz": {"HSE06": 1.28, "DD-PBE0": 1.65, "r²SCAN": 4.3, "PBEsol": -0.79}, "core's_part_of_a_in_HSE06_MHz": -2.39, "axial_b_MHz": {"HSE06": 2.67, "DD-PBE0": 2.67, "r²SCAN": 2.75, "PBEsol": 2.63}, "principal_values_in_HSE06_MHz": [6.62, -1.8, -0.98], "axis_of_b_in_HSE06": "-0.69 -0.08 0.72", "quadrupole_coupling_eQVzz/h_MHz": {"HSE06": -2.73, "DD-PBE0": -2.77, "r²SCAN": -2.69, "PBEsol": -2.49}, "η_in_HSE06": 0.47}], "agreement_between_methods": {"about": "Each is against HSE06. The overlap is 1 − Σ|s − s′|/Σ(|s| + |s′|) over all atoms, and is 1 where their spins are the same. The counts and the mean are over the shells above that have a principal value of 5 MHz or more in HSE06, and the mean is of the changes' sizes, in the principal value whose axis lies nearest to that of HSE06's largest.", "DD-PBE0": {"overlap_of_the_atoms'_spins": 0.99, "shells_with_the_same_sign_of_a": "8 of 8", "same_strongest_shell": true, "mean_change_in_the_largest_principal_value_percent": 3}, "r²SCAN": {"overlap_of_the_atoms'_spins": 0.99, "shells_with_the_same_sign_of_a": "8 of 8", "same_strongest_shell": true, "mean_change_in_the_largest_principal_value_percent": 15}, "PBEsol": {"overlap_of_the_atoms'_spins": 0.96, "shells_with_the_same_sign_of_a": "7 of 8", "same_strongest_shell": true, "mean_change_in_the_largest_principal_value_percent": 16}}, "host_crystal": {"space_group": "Cmc2_1", "primitive_cell_Å": ["0.0000 0.0000 4.8559", "4.4423 2.7505 0.0000", "-4.4423 2.7505 0.0000"], "supercell_matrix": [[-2, 2, 1], [-2, -2, -1], [0, -2, 1]], "nearest_image_Å": 13.5}, "run_times": ["a rough start in PBEsol or PBEsol+U, an HSE06 relaxation, and the couplings in HSE06 and then in the three other methods, in VASP (160 atoms): 5,773 s on 16 vCPUs (AMD EPYC)."]}